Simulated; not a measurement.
{"formula": "La12InGa5", "space_group": "Immm", "property": "Bader charges", "method": {"name": "r²SCAN, with Bader's analysis of the density", "program": "our DFT code", "known_error": "In our tests on over 100 crystals, our DFT code's and VASP's mean charges of an element differed by 0.01 e in the median, and by about 0.3 e at most, in perchlorates, where our DFT code's match a calculation with all the electrons."}, "notes": ["Sites are numbered by element in the order of the structure's list, and are given only where an element's atoms differ by 0.05 e or more.", "A Bader charge is not an oxidation state: in a salt it's usually smaller, and in an alloy it also counts how the atoms share the space.", "Our own script averages the atoms' charges, and gives any maximum of the density on a bond between two like atoms of a non-metal or metalloid to those atoms.", "Electrons between the atoms, as in an electride, count as an atom's unless the density has a maximum there."], "structure": {"cell": {"a": 10.092, "b": 10.49, "c": 11.017}, "sites": [["La", "8l", 0, 0.1962, 0.2688], ["La", "8m", 0.2965, 0, 0.1755], ["La", "8n", 0.2271, 0.3261, 0], ["In", "2a", 0, 0, 0], ["Ga", "2c", 0.5, 0.5, 0], ["Ga", "4h", 0, 0.3644, 0.5], ["Ga", "4j", 0.5, 0, 0.3826]], "relaxed_in": "r²SCAN", "starting_structure": "a calculated one from the Alexandria database"}, "values": {"mean_charges_e": {"La": 0.85, "In": -2.07, "Ga": -1.63}, "charges_of_unlike_sites_e": {"La1": 0.68, "La2": 0.94, "La3": 0.94, "Ga1": -1.89, "Ga2": -1.53, "Ga3": -1.59}, "mean_basin_volumes_Å3": {"La": 31.2, "In": 50.2, "Ga": 31.6}}, "ground_state": {"method": "r²SCAN", "program": "our DFT code", "energy_above_hull_meV_per_atom": 36, "magnetic_order": "none"}, "run_times": {"this_property": ["Our DFT code, r²SCAN single point with Bader charges (18 atoms, 192 k-points): 31 s on 16 vCPUs (AMD EPYC)."]}}